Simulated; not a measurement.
{"formula": "Mg5Ni6In", "space_group": "Cmmm", "property": "relaxed structure and formation energy", "method": {"name": "r²SCAN", "program": "dft", "known_error": "On magnetic metals in our tests, it missed measured formation enthalpies by 0.08 eV per atom and volumes by 2% on average. Its competing phases and elements may have used any of our builds. Put on one zero, their energies agreed within 0.13 meV per atom in nine of ten, but about one magnetic run in fifty ended in another state."}, "notes": ["A learned potential took the relaxation's first steps, and DFT finished it. No distortion of lower symmetry was looked for, except any that an order of spins or orbitals brings, so the crystal may be unstable against one.", "The hull is built from a list of measured and predicted phases of these elements, in the same method. Most of those were relaxed by a learned potential and then loosely by DFT, which in a few left the potential's cell as it was.", "In our tests the cohesive energies of 22 transition metals missed by 0.4 eV per atom on average, and a compound carries its elements' errors in proportion.", "The states at the Fermi level are averaged over about 0.1 eV.", "A label such as Mg1 counts that element's sites, in the structure's order.", "The formation energy is relative to hcp Mg, ferromagnetic fcc Ni and tetragonal In.", "Our list of phases has no other structure of this formula, so none was compared."], "caution": "Some of these results are doubtful; see the notes after them.", "structure": {"cell": {"a": 4.289, "b": 12.874, "c": 6.069}, "sites": [["Mg", "2a", 0, 0, 0], ["Mg", "4i", 0, 0.3326, 0], ["Mg", "4j", 0, 0.3322, 0.5], ["Ni", "4l", 0, 0.5, 0.2466], ["Ni", "8n", 0, 0.1672, 0.2493], ["In", "2d", 0, 0, 0.5]], "relaxed_in": "r²SCAN", "before_relaxation": {"source": "a calculated one from the Alexandria database", "space_group": "P2/m", "cell": {"a": 4.317, "b": 6.168, "c": 6.791, "beta": 107.55}, "sites": [["Mg", "1a", 0, 0, 0], ["Mg", "2m", 0.3326, 0, 0.6653], ["Mg", "2n", 0.3319, 0.5, 0.6637], ["Ni", "2j", 0.5, 0.2458, 0], ["Ni", "4o", 0.1671, 0.2487, 0.3341], ["In", "1b", 0, 0.5, 0]]}}, "values": {"formation_energy_eV_per_atom": -0.121, "energy_above_hull_meV_per_atom": 48, "cohesive_energy_eV_per_atom": 3.36, "band_gap_eV": 0.0, "states_at_fermi_level_per_eV_per_atom": 0.34, "unenhanced_sommerfeld_coefficient_mJ_per_K2_per_mol_of_atoms": 0.81, "density_g_per_cm3": 5.83, "volume_Å3_per_atom": 13.96, "magnetic_order": "ferromagnetic", "kind_of_order_is_decided_in_this_method": true, "net_moment_μB_per_formula_unit": 1.75, "dimensions_of_bonding": 3, "is_polar": false, "nearest_neighbours_Å": {"Mg–Ni": 2.61, "Ni–In": 2.64}, "neighbours": {"Mg1": "8 Ni (4 at 2.62 and 4 at 2.63 Å), 2 In at 3.03 Å and 4 Mg at 3.04 Å", "Mg2": "8 Ni (2 at 2.61 and 6 at 2.62 Å) and 6 Mg (2 at 3.02, 2 at 3.03 and 2 at 3.04 Å)", "Mg3": "8 Ni (2 at 2.61, 4 at 2.63 and 2 at 2.65 Å), 4 Mg (2 at 3.01 and 2 at 3.03 Å) and 2 In at 3.04 Å", "Ni1": "6 Mg (4 at 2.62 and 2 at 2.65 Å), 2 In at 2.64 Å and 6 Ni (1 at 2.99, 4 at 3.04 and 1 at 3.08 Å)", "Ni2": "7 Mg (2 at 2.61, 2 at 2.62 and 3 at 2.63 Å), 1 In at 2.64 Å and 6 Ni (2 at 3.02, 1 at 3.03 and 3 at 3.04 Å)", "In": "8 Ni at 2.64 Å and 6 Mg (2 at 3.03 and 4 at 3.04 Å)"}, "lowest_mixture_of_other_formulas": [{"formula": "MgNi2", "space_group": "P6_3/mmc", "share_of_atoms": 0.5, "formation_energy_eV_per_atom": -0.167, "structure_is_from": "the Materials Project"}, {"formula": "Mg2Ni", "space_group": "P6_222", "share_of_atoms": 0.25, "formation_energy_eV_per_atom": -0.123, "structure_is_from": "the Materials Project"}, {"formula": "MgNiIn", "space_group": "Fddd", "share_of_atoms": 0.25, "formation_energy_eV_per_atom": -0.218, "structure_is_from": "Alexandria"}], "energy_above_that_mixture_meV_per_atom": 48}, "notes_on_the_results": {"notes": ["The crystal's relaxation began in space group P2/m with 12 atoms in the primitive cell, and ended within 0.03 Å of the higher symmetry of space group Cmmm.", "DFT often gives a metal weak moments that the real one lacks, so this one's may not be real."]}, "run_times": {"relaxation_and_ground_state": ["The learned potential PET-OMat, first guess at the structure, which DFT may not use (12 atoms): 17 s on 4 vCPUs (AMD EPYC).", "r²SCAN single point, 4 runs (12 atoms): from 21 s (192 k-points, light settings) to 39 s (192 k-points, spin-polarised, light settings) on 4 vCPUs (Intel Xeon), summing to 2.2 min.", "r²SCAN single point, 23 runs (spin-polarised): from 8 s (24 atoms, 96 k-points, light settings) to 45 s (12 atoms, 576 k-points) on 16 vCPUs, summing to 8.0 min.", "r²SCAN relaxation, 4 runs: from 31 s (12 atoms, 216 k-points, spin-polarised, 6 steps) to 86 s (24 atoms, 108 k-points, spin-polarised, 8 steps) on 16 vCPUs, summing to 3.3 min.", "r²SCAN single point, 2 runs (12 atoms, 192 k-points, spin-polarised, light settings): 7.4 to 8.5 min each on 4 vCPUs (Intel Xeon).", "r²SCAN single point with band energies (12 atoms, 576 k-points, bands at 238 k-points, spin-polarised): 23 s on 16 vCPUs (AMD EPYC).", "Together these used 4.3 vCPU-hours."]}}